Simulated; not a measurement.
{"formula": "Ca2Ni4GaAs3", "space_group": "P-4m2", "property": "electric field gradients and quadrupole couplings", "method": {"name": "r²SCAN", "program": "our DFT code", "known_error": "In our tests on 74 crystals, 83 quadrupole couplings of various elements lay typically 10% from the measured ones, and within 25% four times in five, though small ones can be far off."}, "notes": ["The gradients are for atoms at rest. Vzz is the tensor's principal value of largest size. A coupling is the size of eQVzz/h, for the isotope's tabulated quadrupole moment Q (Stone, IAEA, INDC(NDS)-0833, 2021). A site's number counts its element's sites in the structure's order."], "caution": "Some of these results are doubtful; see the notes after them.", "values": {"sites": {"Ca": {"Vzz_1e21_V_per_m2": -1.0, "asymmetry": 0.67, "isotope": "43Ca", "quadrupole_coupling_size_MHz": 0.987, "highest_NQR_line_MHz": 0.201}, "Ni1": {"Vzz_1e21_V_per_m2": 1.03, "asymmetry": 0.0, "isotope": "61Ni", "quadrupole_coupling_size_MHz": 4.03, "highest_NQR_line_MHz": 2.01}, "Ni2": {"Vzz_1e21_V_per_m2": 0.78, "asymmetry": 0.0, "isotope": "61Ni", "quadrupole_coupling_size_MHz": 3.05, "highest_NQR_line_MHz": 1.52}, "Ni3": {"Vzz_1e21_V_per_m2": 2.91, "asymmetry": 0.94, "isotope": "61Ni", "quadrupole_coupling_size_MHz": 11.4, "highest_NQR_line_MHz": 6.49}, "Ga": {"Vzz_1e21_V_per_m2": -7.81, "asymmetry": 0.0, "isotope": "69Ga", "quadrupole_coupling_size_MHz": 32.3, "highest_NQR_line_MHz": 16.1}, "As1": {"Vzz_1e21_V_per_m2": -8.55, "asymmetry": 0.0, "Vzz_axis": "along c", "isotope": "75As", "quadrupole_coupling_size_MHz": 64.3, "highest_NQR_line_MHz": 32.2}, "As2": {"Vzz_1e21_V_per_m2": -0.63, "asymmetry": 0.43, "Vzz_axis": "at right angles to c", "isotope": "75As", "quadrupole_coupling_size_MHz": 4.75, "highest_NQR_line_MHz": 2.45}}}, "structure": {"cell": {"a": 4.037, "c": 9.79}, "sites": [["Ca", "2g", 0, 0.5, 0.2461], ["Ni", "1a", 0, 0, 0], ["Ni", "1b", 0.5, 0.5, 0], ["Ni", "2g", 0, 0.5, 0.6296], ["Ga", "1c", 0.5, 0.5, 0.5], ["As", "1d", 0, 0, 0.5], ["As", "2g", 0, 0.5, 0.8692]], "relaxed_in": "r²SCAN", "starting_structure": "a calculated one from the Alexandria database"}, "ground_state": {"method": "r²SCAN", "program": "our DFT code", "energy_above_hull_meV_per_atom": 26, "magnetic_order": "none"}, "repeats": [{"of": "a calculation of field gradients", "report": ["Electric field gradients at As, by VASP in r²SCAN, for the crystal at rest. Vzz is the tensor's principal value of largest size, in 10²¹ V/m², and η its asymmetry. C_Q is the size of eQVzz/h, for ⁷⁵As, which has spin 3/2 and Q = +311 mb. Every atom is held where it was in our DFT code's calculation of the field gradients.", "As1: Vzz = −8.07 along c and η = 0, so ⁷⁵As has C_Q = 60.7 MHz and its NQR line at 30.3 MHz.", "As2: Vzz = −0.58 at right angles to c and η = 0.28, so ⁷⁵As has C_Q = 4.35 MHz and its NQR line at 2.20 MHz. A coarser mesh of k-points changes it by 8%.", "Of these sites As1 counts, since its gradient is the largest.", "Vzz at other sites: Ca −0.98, Ni1 +0.68, Ni2 +0.46, Ni3 −2.58 (with η = 0.94, so of unsure sign), Ga −7.07.", "In our tests in r²SCAN, gradients of over 10²¹ V/m² differed between the two codes by 2.5% in the median, and by 14% or more at one site in ten.", "The number of sites follows from the structure, which the repeat holds, so it isn't checked."]}], "notes_on_the_results": {"notes": ["At As2, a coarser mesh of k-points changes the gradient by 8%.", "By Löwdin's projections, As1's p orbital along the axis of Vzz holds 1.37 electrons, and the two across it 1.17 each on average; As2's p orbital along the axis of Vzz holds 1.34 electrons, and the two across it 1.32 each on average. These counts move charge from anions to cations, so they compare only between sites with like neighbours, and to about 0.03 electron. In our tests an imbalance of under 0.2 electron followed the gradient poorly.", "The gradient at Ni1, Ni2 and Ni3 is less sure than the known error says. In our repeats of gradients over 0.3 × 10²¹ V/m² that passed our other checks, our DFT code's and VASP's sizes differed by over a quarter at 17 of 48 sites of Ni and 12 of 44 of Ir, against 4% of all others.", "At Ca, Ni1, Ni2, Ni3 and Ga, a coarser mesh of k-points may change the gradient by up to a quarter, or by 0.04 × 10²¹ V/m² where it is small.", "Where the asymmetry is near 1, Vzz's sign and axis say little."]}, "run_times": {"this_property": ["Our DFT code, r²SCAN single point with electric field gradients (10 atoms, 2,400 k-points): 47 s on 16 vCPUs (AMD EPYC).", "Our DFT code, r²SCAN single point with electric field gradients (10 atoms, 1,152 k-points): 1.9 min on 4 vCPUs (AMD EPYC).", "Our DFT code, r²SCAN single point (10 atoms, 576 k-points): 72 s on 4 vCPUs (AMD EPYC).", "Together these used 25 vCPU-minutes."]}}